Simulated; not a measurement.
{"formula": "MnIn2VCl6", "space_group": "P-1", "property": "electric field gradients and quadrupole couplings", "method": {"name": "r²SCAN+U (U = 1.7 eV on Mn and 1 eV on V)", "program": "dft", "known_error": "In our tests on 74 crystals, none a known magnet or with a U, 83 quadrupole couplings lay typically 10% from the measured ones, but small ones can be far off, and in four salts with nearly degenerate d orbitals Fe's Mössbauer splittings were mostly 1.6 to 3 times too large."}, "notes": ["The gradients are for atoms at rest. Vzz is the tensor's principal value of largest size. A coupling is the size of eQVzz/h, for the isotope's tabulated quadrupole moment Q (Stone, IAEA, INDC(NDS)-0833, 2021). A site's number counts its element's sites in the structure's order.", "Spin–orbit coupling is left out, which can move the gradients at and beside In. In our tests it moved some heavy elements' by next to nothing, and Bi's in Bi₂Se₃ by over half.", "The gradients are those of the magnetic state, whose order, uneven filling of the orbitals or slight distortion can give a site a gradient or an asymmetry that the structure's symmetry forbids. Where it makes a site's atoms differ, the largest is given. An NQR line leaves out the hyperfine field of that order, which would split it.", "The remaining notes are on the crystal's structure and ground state.", "In our tests on five chlorides and bromides, the gap in r²SCAN with a U was up to 1.5 eV too narrow.", "r²SCAN+U can choose the wrong magnetic order, or give one to a crystal that really has none."], "values": {"sites": {"Mn": {"Vzz_1e21_V_per_m2": 1.06, "asymmetry": 0.07, "isotope": "55Mn", "quadrupole_coupling_size_MHz": 8.47, "highest_NQR_line_MHz": 2.54}, "In": {"Vzz_1e21_V_per_m2": -1.71, "asymmetry": 0.03, "isotope": "115In", "quadrupole_coupling_size_MHz": 31.8, "highest_NQR_line_MHz": 5.31}, "V": {"Vzz_1e21_V_per_m2": 0.38, "asymmetry": 0.06, "isotope": "51V", "quadrupole_coupling_size_MHz": 0.475, "highest_NQR_line_MHz": 0.102}, "Cl1": {"Vzz_1e21_V_per_m2": 8.86, "asymmetry": 0.05, "Vzz_axis": "along its bonds to Mn and V", "isotope": "35Cl", "quadrupole_coupling_size_MHz": 17.5, "highest_NQR_line_MHz": 8.76}, "Cl2": {"Vzz_1e21_V_per_m2": 8.92, "asymmetry": 0.0, "Vzz_axis": "along its bonds to Mn and V", "isotope": "35Cl", "quadrupole_coupling_size_MHz": 17.6, "highest_NQR_line_MHz": 8.81}, "Cl3": {"Vzz_1e21_V_per_m2": 8.89, "asymmetry": 0.05, "Vzz_axis": "along its bonds to Mn and V", "isotope": "35Cl", "quadrupole_coupling_size_MHz": 17.6, "highest_NQR_line_MHz": 8.79}}}, "structure": {"cell": {"a": 6.988, "b": 6.99, "c": 7.081, "alpha": 60.52, "beta": 60.49, "gamma": 89.95}, "sites": [["Mn", "1a", 0, 0, 0], ["In", "2i", 0.2458, 0.7449, 0.5003], ["V", "1e", 0.5, 0.5, 0], ["Cl", "2i", 0.2058, 0.2958, 0.0003], ["Cl", "2i", 0.2442, 0.261, 0.4957], ["Cl", "2i", 0.302, 0.8002, 0.9877]], "relaxed_in": "r²SCAN+U (U = 1.7 eV on Mn and 1 eV on V)", "starting_structure": "a calculated one from the Open Quantum Materials Database"}, "ground_state": {"method": "r²SCAN+U", "program": "dft", "energy_above_hull_meV_per_atom": 31, "magnetic_order": "ferromagnetic"}, "notes_on_the_results": {"notes": ["By Löwdin's projections, Cl1's p orbital along the axis of Vzz holds 1.79 electrons, and the two across it 1.88 each on average; Cl2's p orbital along the axis of Vzz holds 1.79 electrons, and the two across it 1.89 each on average; Cl3's p orbital along the axis of Vzz holds 1.79 electrons, and the two across it 1.88 each on average. These counts move charge from anions to cations, so they compare only between sites with like neighbours, and to about 0.03 electron. In our tests an imbalance of under 0.2 electron followed the gradient poorly.", "The remaining notes are on the crystal's structure and ground state.", "The crystal's relaxation began in space group R-3 with 10 atoms in the primitive cell, and didn't keep that symmetry."]}, "run_times": {"this_property": ["r²SCAN+U single point with electric field gradients (20 atoms, 108 k-points, spin-polarised): 34 s on 16 vCPUs (AMD EPYC).", "r²SCAN+U single point (20 atoms, 108 k-points, spin-polarised): 2.0 min on 16 vCPUs (Intel Xeon).", "Together these used 41 vCPU-minutes."]}}